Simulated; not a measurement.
{"formula": "GeOSe", "space_group": "P2_1/c", "property": "phonon spectrum", "method": {"name": "harmonic phonons by finite displacements in r²SCAN+rVV10", "program": "The DFT code for the forces and phonopy 4.13 for the dynamical matrices, with our own scripts for the force constants, their interpolation and the sums", "known_error": "In our tests of r²SCAN on insulators without moments, the highest optical frequency at Γ, without any longitudinal shift, was typically 1.3% from the measured one (91 crystals) and the entropy at 298 K 1.2% (62), with nine in ten within about 6 and 4%, but one soft polar mode was 30% too low. Those tests had phonopy's usual interpolation, and not this one, which hasn't been tested against measurement. It's least sure for the softest sound waves, which it can make too stiff or too soft, and so for the displacements, above all in layers, chains or molecules."}, "notes": ["The force constants are from frozen waves at 8 distinct wavevectors, on a superlattice that is at least 9 Å across. One further wave was calculated apart, and the interpolation doesn't use it.", "The LO–TO splitting is from Born charges and ε∞ found by perturbation theory with r²SCAN.", "The optical frequencies at Γ are without the shift of the longitudinal modes.", "The sums over the modes are given whether or not the crystal survives to each temperature, and leave out anharmonicity and thermal expansion.", "An instability between the calculated wavevectors could be missed, as could a weak one to a uniform strain.", "The Debye temperature is that of a Debye spectrum with the same mean frequency, and can lie far from the usual one, which rests on the sound waves.", "Wavevectors q are in the reciprocal axes of the conventional cell.", "The remaining notes are on the crystal's structure and ground state.", "The gap in r²SCAN+rVV10 is typically 20 to 30% too narrow, by our tests."], "caution": "Some of these results are doubtful; see the notes after them.", "values": {"has_imaginary_modes": false, "highest_frequency_cm-1": 926, "optical_frequencies_at_gamma_cm-1": [31, 56, 69, 73, 75, 79, 83, 97, 132, 141, 163, 170, 174, 190, 230, 256, 261, 267, 271, 284, 286, 296, 297, 298, 317, 453, 469, 521, 529, 791, 792, 849, 881], "highest_longitudinal_frequency_at_gamma_cm-1": 925, "frequencies_at_zone_boundary_cm-1": {"q = (1/2, 1/2, 0)": [26, 26, 43, 43, 51, 51, 95, 95, 103, 103, 119, 119, 162, 162, 177, 177, 202, 202, 233, 233, 268, 268, 283, 283, 297, 297, 305, 305, 498, 498, 509, 509, 827, 827, 867, 867], "q = (1/2, 0, 0)": [27, 32, 33, 38, 54, 67, 68, 77, 78, 82, 92, 134, 137, 163, 170, 176, 191, 229, 256, 262, 265, 272, 283, 284, 297, 300, 305, 318, 453, 469, 521, 538, 791, 793, 848, 926], "q = (0, 0, 1/2)": [34, 34, 52, 52, 53, 53, 80, 80, 86, 86, 135, 135, 149, 149, 156, 156, 228, 228, 252, 252, 272, 272, 285, 285, 298, 298, 331, 331, 460, 460, 525, 525, 792, 792, 863, 863], "q = (1/2, 0, 1/2)": [34, 34, 45, 45, 54, 54, 77, 77, 84, 84, 141, 141, 147, 147, 158, 158, 225, 225, 251, 251, 272, 272, 285, 285, 305, 305, 310, 310, 460, 460, 527, 527, 792, 792, 865, 865], "q = (0, 1/2, 0)": [43, 43, 43, 43, 51, 51, 92, 92, 102, 102, 119, 119, 162, 162, 175, 175, 203, 203, 233, 233, 268, 268, 283, 283, 298, 298, 307, 307, 497, 497, 509, 509, 827, 827, 871, 871], "q = (0, 1/2, 1/2)": [43, 43, 46, 46, 73, 73, 94, 94, 110, 110, 113, 113, 170, 170, 178, 178, 207, 207, 222, 222, 276, 276, 282, 282, 300, 300, 301, 301, 500, 500, 503, 503, 837, 837, 843, 843], "q = (1/2, 1/2, 1/2)": [47, 47, 48, 48, 72, 72, 95, 95, 111, 111, 113, 113, 170, 170, 175, 175, 206, 206, 222, 222, 277, 277, 282, 282, 297, 297, 304, 304, 501, 501, 503, 503, 840, 840, 840, 840]}, "dispersion_cm-1": {"(ζ, 0, 0)": {"ζ = 0": [0, 0, 0, 31, 56, 70, 73, 75, 79, 83, 97, 132, 141, 163, 170, 174, 191, 230, 257, 261, 267, 271, 284, 286, 297, 297, 305, 317, 453, 469, 521, 539, 791, 792, 849, 926], "ζ = 1/4*": [18, 20, 22, 35, 56, 67, 72, 75, 79, 83, 95, 133, 139, 163, 170, 175, 191, 229, 256, 262, 266, 271, 284, 285, 297, 298, 305, 317, 453, 469, 521, 539, 791, 793, 849, 926], "ζ = 1/2": [27, 32, 33, 38, 54, 67, 68, 77, 78, 82, 92, 134, 137, 163, 170, 176, 191, 229, 256, 262, 265, 272, 283, 284, 297, 300, 305, 318, 453, 469, 521, 538, 791, 793, 848, 926]}, "(0, ζ, 0)": {"ζ = 0": [0, 0, 0, 31, 56, 69, 73, 75, 79, 83, 97, 137, 141, 163, 170, 177, 190, 230, 256, 261, 267, 271, 284, 286, 296, 297, 298, 317, 464, 469, 521, 529, 791, 849, 867, 881], "ζ = 1/4*": [24, 28, 40, 43, 51, 70, 74, 82, 97, 104, 107, 125, 136, 156, 175, 183, 200, 213, 238, 252, 267, 270, 283, 287, 296, 298, 302, 314, 474, 484, 514, 525, 804, 843, 867, 878], "ζ = 1/2": [43, 43, 43, 43, 51, 51, 92, 92, 102, 102, 119, 119, 162, 162, 175, 175, 203, 203, 233, 233, 268, 268, 283, 283, 298, 298, 307, 307, 497, 497, 509, 509, 827, 827, 871, 871]}, "(0, 0, ζ)": {"ζ = 0": [0, 0, 0, 31, 56, 69, 73, 75, 79, 83, 97, 132, 141, 163, 170, 174, 207, 230, 257, 261, 271, 284, 286, 296, 297, 297, 317, 337, 453, 469, 521, 531, 791, 792, 849, 883], "ζ = 1/4*": [18, 26, 35, 51, 57, 62, 70, 79, 81, 94, 101, 137, 143, 157, 164, 168, 215, 231, 255, 256, 272, 278, 284, 291, 297, 298, 323, 335, 455, 466, 522, 529, 791, 792, 852, 877], "ζ = 1/2": [34, 34, 52, 52, 53, 53, 80, 80, 86, 86, 135, 135, 149, 149, 156, 156, 228, 228, 252, 252, 272, 272, 285, 285, 298, 298, 331, 331, 460, 460, 525, 525, 792, 792, 863, 863]}}, "density_of_states": {"bin_width_cm-1": 50, "percent_of_modes": [10, 15, 10, 10, 8, 17, 7, 0, 0, 5, 6, 0, 0, 0, 0, 2, 5, 4, 0]}, "mean_frequency_cm-1": 281, "mean_frequency_by_element_cm-1": {"Ge": 249, "O": 450, "Se": 145}, "debye_temperature_of_the_mean_frequency_K": 539, "widest_gap_cm-1": 249, "branch_groups": [{"branches": 28, "range_cm-1": [0, 337], "kinetic_energy_percent": {"Se": 43, "Ge": 36, "O": 21}}, {"branches": 4, "range_cm-1": [453, 542], "kinetic_energy_percent": {"O": 62, "Ge": 37}}, {"branches": 4, "range_cm-1": [791, 926], "kinetic_energy_percent": {"O": 91}}], "zero_point_energy_meV_per_atom": 52.3, "vibrational_free_energy_meV_per_atom": {"50 K": 51, "100 K": 47, "200 K": 30, "298 K": 4, "600 K": -114, "1000 K": -328}, "vibrational_entropy_J_per_K_mol_atoms": {"50 K": 4.7, "100 K": 11.1, "200 K": 21.6, "298 K": 29.3, "600 K": 44.9, "1000 K": 57.1}, "isochoric_heat_capacity_J_per_K_mol_atoms": {"50 K": 6.6, "100 K": 12.1, "200 K": 18.0, "298 K": 20.6, "600 K": 23.5, "1000 K": 24.4}, "isochoric_specific_heat_at_298_K_J_per_g_K": 0.369, "mean_on_site_force_constant_N_per_m": {"Ge": 390, "O": 269, "Se": 141}, "rms_displacement_along_one_axis_at_298_K_Å": {"Ge": 0.113, "O": 0.148, "Se": 0.151}, "rms_displacement_along_one_axis_at_0_K_Å": {"Ge": 0.042, "O": 0.068, "Se": 0.051}, "rms_displacement_by_axis_at_298_K_Å": {"Ge": {"a": 0.128, "b": 0.107, "c": 0.097}, "O": {"a": 0.139, "b": 0.114, "c": 0.174}, "Se": {"a": 0.136, "b": 0.196, "c": 0.105}}}, "structure": {"cell": {"a": 7.52, "b": 4.986, "c": 7.128, "beta": 102.85}, "sites": [["Ge", "4e", 0.139, 0.1841, 0.2831], ["O", "4e", 0.0664, 0.6471, 0.7185], ["Se", "4e", 0.3357, 0.1806, 0.5893]], "relaxed_in": "r²SCAN+rVV10", "starting_structure": "a calculated one from the Alexandria database"}, "ground_state": {"method": "r²SCAN+rVV10", "program": "dft", "energy_above_hull_meV_per_atom": 104, "magnetic_order": "none"}, "notes_on_the_results": {"notes": ["For the interpolation, each force constant, apart from the dipoles' part, which is summed by Ewald's method, is shared among its pair's periodic images, with weights that fall as the seventh power of their distance, and the shares are then adjusted to meet Born and Huang's conditions of rotational invariance and zero stress. That leaves the modes at the superlattice's own wavevectors as they were calculated.", "Calculated apart, the lowest mode is 12 cm⁻¹ at q = (1/8, 0, −1/8), where the interpolation gives 12.", "The zone's boundary is listed only where a wave doubles the cell. The softest mode there has 67% of its kinetic energy on Se and 26% on Ge. Se moves furthest.", "The displacements are rough, since they rest on long waves that slide layers, chains or molecules past one another.", "The dispersion's lines are in the reciprocal axes of the conventional cell, and run from Γ up to the wave that doubles the primitive cell. A point with * is interpolated, which is least sure for the lowest branches, and can make a real mode imaginary, or an imaginary one real. At ζ = 0 the longitudinal modes have their shift for that direction. On a superlattice under 10 Å across, a low mode with * can be off by half or more, as one was in our test of HfVGe.", "The remaining notes are on the crystal's structure and ground state.", "The crystal's relaxation moved far from the starting structure."]}, "run_times": {"this_property": ["r²SCAN+rVV10 single point (12 atoms, 96 k-points): 20 s on 4 vCPUs (AMD EPYC).", "r²SCAN+rVV10 single point, 91 runs: from 9 s (12 atoms, 96 k-points) to 2.3 min (96 atoms, 20 k-points) on 16 vCPUs (AMD EPYC), summing to 45 min.", "r²SCAN DFPT permittivity and Born charges with their ground state (12 atoms, 54 k-points, further k-points of its own for the field's response): 37 s on 16 vCPUs (AMD EPYC).", "phonopy, phonon spectrum and thermal properties from given force constants (12 atoms): 3 s on 4 vCPUs (AMD EPYC).", "phonopy, phonon spectrum and thermal properties from given force constants (12 atoms): 15 s on 1 vCPU (Intel Xeon).", "phonopy, phonon density of states from given force constants (12 atoms): 5 s on 1 vCPU (Intel Xeon).", "phonopy, phonon dispersion from given force constants (12 atoms): 1 s on 1 vCPU (Intel Xeon).", "Together these used 12 vCPU-hours."]}}